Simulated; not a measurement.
{"formula": "CaSc2TiO6", "space_group": "R3", "property": "point defect", "of": {"defect": "Mn on Sc's site", "site": ["Sc", "3a", 0, 0, 0.2195]}, "method": {"name": "r²SCAN supercell at one k-point, searched from several starting structures in PBEsol, corrected for its size, and set against HSE06's band edges", "program": "VASP 6.6.1, with our DFT code for the band edges and the permittivity, and pydefect 0.10.1 for the correction", "known_error": "Twenty-nine levels of Ti to Cu, nearly all in tetrahedral semiconductors, were 0.2 eV from measured ones on average, but both in gaps of over 3.5 eV were 0.8 too high; formation energies were 0.5 eV off for Schottky and Frenkel pairs, nearly all in halides, and a like calculation of neutral oxygen vacancies was 0.8 eV off."}, "notes": ["The remaining notes are on the crystal's structure and ground state.", "In a wide-gap oxide of Ti, V, Nb, Ta, Mo or W, the gap in r²SCAN is typically 0 to 15% below the measured edge of absorption, by our tests."], "caution": "Some of these results are doubtful; see the notes after them.", "values": {"host_band_gap_eV": 5.21, "stable_charges": [2, 1, 0, -1], "further_charges_may_be_stable": true, "transition_levels": [{"charges": "+2/+1", "above_valence_band_eV": 0.69, "below_conduction_band_eV": 4.52}, {"charges": "+1/0", "above_valence_band_eV": 2.95, "below_conduction_band_eV": 2.26}, {"charges": "0/-1", "above_valence_band_eV": 3.33, "below_conduction_band_eV": 1.87}], "formation_energy_with_fermi_level_at_valence_band_top_eV": {"+2": -3.23, "+1": -2.54, "0": 0.4, "-1": 3.74, "-2": 9.54}, "formation_energy_with_fermi_level_in_mid_gap_eV": 0.06, "growth_for_these_energies": {"favours_the_defect": "most", "chemical_potentials_from_elements_at_0_K_eV": {"Mn": -1.12, "Sc": -5.43}, "in_equilibrium_with": ["the phases into which the crystal would decompose, in its place", "solid Sc₂O₃ from the Materials Project", "solid MnScO₃ from the Materials Project"]}, "unpaired_electrons": {"+2": 2, "+1": 3, "0": 4, "-1": 5}, "capture_of_a_carrier": {"charge_before": 0, "captures": "hole", "zero_phonon_line_eV": 2.95, "relaxation_energy_eV": 1.28, "mean_phonon_energy_meV": 57, "huang_rhys_factor": 22.4, "classical_barrier_to_nonradiative_capture_eV": 0.54, "emission_peak_if_radiative_eV": 1.67, "emission_width_at_300_K_eV": 0.71}}, "structure": {"cell": {"a": 5.356, "c": 14.302}, "sites": [["Ca", "3a", 0, 0, 0], ["Sc", "3a", 0, 0, 0.2195], ["Sc", "3a", 0, 0, 0.7236], ["Ti", "3a", 0, 0, 0.5177], ["O", "9b", 0.0182, 0.3345, 0.1246], ["O", "9b", 0.0786, 0.7088, 0.2828]], "relaxed_in": "r²SCAN", "starting_structure": "a calculated one from the Alexandria database"}, "ground_state": {"method": "r²SCAN", "program": "our DFT code", "energy_above_hull_meV_per_atom": 74, "magnetic_order": "none"}, "notes_on_the_results": {"notes": ["Charges from +4 to −2 were calculated, in a supercell of 60 atoms whose images lie 9.5 Å apart. There, at one mean-value k-point, away from Γ, VASP relaxed 41 defect structures with PBEsol, and then, with r²SCAN, the best at each charge that the defect held. A relaxation stops, often at its first step in the second functional, once it is predicted to gain under 4 meV more in the first or 8 meV in the second, and that gain is counted. One that runs out of steps may have up to 50 meV left. The size correction (after Kumagai and Oba) uses a static permittivity of 21 to 22 by axis. Of two sites it is on the one that is lowest at a charge of +4, by 0.46 eV in PBEsol. Its other charges were started only there, and on another site its levels may differ.", "Aligned by the mean electrostatic potential, HSE06's valence-band top lies 0.70 eV below r²SCAN's, and its conduction-band bottom 0.61 eV above r²SCAN's, whose gap is 3.90 eV with the supercell's settings. Unless it is said below, a deep level stays put while those edges move, so its depth changes by that edge's shift.", "At a charge of +4, it has 6 O at 1.66 to 2.07 Å, where Sc had 6 O at 2.02 to 2.21 Å. At a charge of +3, with one unpaired electron and 67% of the atoms' spin on one Mn, it has 6 O at 1.67 to 2.13 Å, where Sc had 6 O at 2.02 to 2.21 Å. At a charge of +2, with two unpaired electrons and 81% of the atoms' spin on one Mn, it has 6 O at 1.77 to 2.06 Å, where Sc had 6 O at 2.02 to 2.21 Å. At a charge of +1, with three unpaired electrons and 94% of the atoms' spin on one Mn, it has 6 O at 1.86 to 2.05 Å, where Sc had 6 O at 2.02 to 2.21 Å. At a charge of 0, with four unpaired electrons and 94% of the atoms' spin on one Mn, it has 6 O at 1.90 to 2.32 Å, where Sc had 6 O at 2.02 to 2.21 Å.", "These energies put the crystal 74 meV per atom above its competing phases of other formulas, so it is taken as level with them, which narrows the chemical potentials' range or fixes them.", "At a charge of 0 the defect can capture a hole from the valence-band top, which frees 2.95 eV. The atoms then move, by 2.2 amu^½ Å in mass-weighted distance, and give 1.28 eV to phonons, so the emission peaks at 1.67 eV. Of that relaxation, 0.39 eV is the correction for the cell's size, mostly for the ions' polarisation beyond it. The motion and its forces are only those within the cell. By the forces that set off that motion, the phonons' mean energy is 57 meV, and so the Huang–Rhys factor is 22. That makes the band 0.64 eV wide at half its height in the cold, and 0.71 eV at 300 K. The two states' parabolas cross 0.54 eV up, which is the classical barrier to capture without light. Any error in HSE06's gap passes into these energies. Stiff modes rule the phonons' mean energy, so the Huang–Rhys factor is a lower bound. This isn't the light of a transition within Mn's own d or f shells, which wasn't calculated. The hole is taken from its band's edge, though by this method it first traps itself in this crystal, by 0.67 eV, which would lower the zero-phonon line by as much. In our tests in GaN, this method's emission peaks were 0.15 to 0.9 eV too low.", "Where Mn has a partly filled d or f shell, its levels are less sure, since r²SCAN misplaces such a shell. At a charge of −2 a state with four unpaired electrons lay lowest in PBEsol, but had some of its charge in a band. So the one that was kept, with two unpaired electrons, may be an excited state, and that charge more stable than it seems.", "At a charge of +3, but for the move of the valence-band top to HSE06's, holes are bound hardly more deeply than in the perfect crystal, if at all, and may lie on the host. So that charge isn't counted. Whether a charge more positive than +2 is stable isn't known, since that turns on an energy that this method can't give.", "These numbers aren't settled, and are only for information. With the Fermi level at the valence-band top, the formation energy came out at −3.71 eV at a charge of +4 and −3.65 eV at +3. Counted from the valence-band top, the runs put the level (+4/+3) at 0.06 eV and the level (+3/+2) at 0.42 eV.", "O₂ is taken as no richer than at 1000 K and 1 bar, and all else is at 0 K. Elemental Mn is taken as antiferromagnetic, body-centred cubic δ-Mn. That came out below α-Mn, the real form at room temperature, in the collinear magnetic orders that we calculated. With the Fermi level less than 2.54 eV above the valence-band top, or less than 1.47 eV below the conduction-band bottom, its energy is below zero, so it would form until it had pushed the Fermi level back. No growth is in equilibrium with so unstable a crystal. Its own atoms' chemical potentials are on average 0.07 eV higher than those that are used, and one element's may be many times that, which would shift the formation energies, but not the levels.", "The level (+2/+1) lies inside r²SCAN's own valence band, and would leave the gap if it moved with that edge to HSE06's. By this method, the last hole at a charge of +2 is bound hardly more deeply, if at all, than one that traps itself in the perfect crystal, which gains 0.67 eV with its self-interaction avoided. So it may belong or pass to the host, and that charge may not be stable. Its structure at a charge of −1 isn't described here, and may differ by bonds that are broken or made. Only the nearest neighbours are listed, so longer bonds may be left out. In such a compound of Ti, HSE06's gap may be too wide as well as too narrow, and the levels' depths err with it. The edges' error also passes into the formation energies of charged states, and of those with a shallow or localised carrier."]}, "run_times": {"this_property": ["Our DFT code, r²SCAN single point (10 atoms, 98 k-points): 8 s on 4 vCPUs (Intel Xeon).", "Our DFT code, HSE06 single point with band energies (10 atoms, 50 k-points, bands at 3 k-points): 33 s on 16 vCPUs (AMD EPYC).", "Our DFT code, r²SCAN single point with band energies (10 atoms, 196 k-points, bands at 4 k-points): 16 s on 4 vCPUs (AMD EPYC).", "Our DFT code, r²SCAN DFPT Γ-point phonons, permittivity and Born charges with their ground state (10 atoms, 98 k-points, further k-points of its own for the field's response): 20 s on 16 vCPUs (AMD EPYC).", "pydefect, finite-size charge corrections, 44 runs: 2 to 3 s each on 4 vCPUs, summing to 95 s.", "Its runs, timed or not, include those on the perfect crystal, and any on an element, but not those behind its hull of competing phases."]}}